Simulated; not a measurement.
{"formula": "CaGaO(BO3)", "space_group": "Ccc2", "property": "point defect", "of": {"defect": "Ga on Ca's site"}, "method": {"name": "r²SCAN supercell at one k-point, searched from several starting structures in PBEsol, corrected for its size, and set against HSE06's band edges", "program": "VASP 6.6.1, with our DFT code for the band edges and the permittivity, and pydefect 0.10.1 for the correction"}, "notes": ["Charges from +1 to −1 were calculated, in a supercell of 84 atoms whose images lie 10.2 Å apart. There, at one mean-value k-point, away from Γ, VASP relaxed eleven defect structures with PBEsol, and then, with r²SCAN, the best at each charge that the defect held. A relaxation stops, often at its first step in the second functional, once it is predicted to gain under 4 meV more in the first or 8 meV in the second, and that gain is counted. One that runs out of steps may have up to 50 meV left. The size correction (after Kumagai and Oba) uses a static permittivity of 5.7 to 8.0 by axis.", "The remaining notes are on the crystal's structure and ground state.", "The gap in r²SCAN is typically 20 to 30% too narrow, by our tests."], "caution": "Some of these results are doubtful; see the notes after them.", "structure": {"cell": {"a": 8.302, "b": 15.485, "c": 5.846}, "sites": [["Ca", "8d", 0.1421, 0.0909, 0], ["Ga", "8d", 0.0178, 0.2941, 0.2731], ["B", "8d", 0.24, 0.3917, 0.5401], ["O", "8d", 0.0368, 0.2288, 0.0182], ["O", "8d", 0.129, 0.0569, 0.5735], ["O", "8d", 0.1528, 0.3701, 0.7333], ["O", "8d", 0.1971, 0.3641, 0.3229]], "relaxed_in": "r²SCAN", "starting_structure": "a measured one from the Crystallography Open Database"}, "values": {"host_band_gap_eV": 5.86, "stable_charges": [1, -1], "transition_levels": [{"charges": "+1/-1", "above_valence_band_eV": 4.16, "below_conduction_band_eV": 1.7}], "formation_energy_with_fermi_level_at_valence_band_top_eV": {"+1": -2.0, "0": 2.47, "-1": 6.32}, "formation_energy_with_fermi_level_in_mid_gap_eV": 0.93, "growth_for_these_energies": {"favours_the_defect": "most", "chemical_potentials_from_elements_at_0_K_eV": {"Ga": -0.18, "Ca": -3.69}, "in_equilibrium_with": ["the phases into which the crystal would decompose, in its place", "solid Ca₂B₂O₅ from the Materials Project", "solid GaO from our own calculations", "solid CaB₂O₄ from the Materials Project"]}, "opposite_growth": {"chemical_potentials_from_elements_at_0_K_eV": {"Ga": -3.57, "Ca": -5.91}, "in_equilibrium_with": ["the phases into which the crystal would decompose, in its place", "O₂ gas at 1000 K and 1 bar", "solid Ga₂O₃ from the Materials Project", "solid Ca₂B₂O₅ from the Materials Project", "solid Ca₃(BO₃)₂ from the Materials Project"], "adds_to_formation_energy_eV": 1.17}, "capture_of_a_carrier": {"charge_before": -1, "captures": "hole", "zero_phonon_line_eV": 3.85, "relaxation_energy_eV": 1.57, "mean_phonon_energy_meV": 52, "huang_rhys_factor": null, "classical_barrier_to_nonradiative_capture_eV": 0.83, "emission_peak_if_radiative_eV": 2.28, "emission_width_at_300_K_eV": 0.77}}, "ground_state": {"method": "r²SCAN", "program": "our DFT code", "energy_above_hull_meV_per_atom": 10, "magnetic_order": "none"}, "notes_on_the_results": {"notes": ["Aligned by the mean electrostatic potential, HSE06's valence-band top lies 0.81 eV below r²SCAN's, and its conduction-band bottom 0.38 eV above r²SCAN's, whose gap is 4.66 eV with the supercell's settings. Unless it is said below, a deep level stays put while those edges move, so its depth changes by that edge's shift.", "The level (+1/−1) takes more than one electron at once (negative U), and there the charge 0 lies 0.31 eV higher.", "At a charge of +1, it has 6 O at 1.93 to 2.35 Å, where Ca had 6 O at 2.31 to 2.55 Å. At a charge of −1, it has 4 O at 2.23 to 2.70 Å, where Ca had 6 O at 2.31 to 2.55 Å (of which 2 O are now 2.73 to 3.20 Å away).", "These energies put the crystal 10 meV per atom above its competing phases of other formulas, which is within the functional's error, so it is taken as level with them, which narrows the chemical potentials' range or fixes them.", "At a charge of −1 the defect can capture a hole from the valence-band top, which frees 3.85 eV. The atoms then move, by 7.4 amu^½ Å in mass-weighted distance, and give 1.57 eV to phonons, so the emission peaks at 2.28 eV. Of that relaxation, 0.38 eV is the correction for the cell's size, mostly for the ions' polarisation beyond it. The motion and its forces are only those within the cell. By the forces that set off that motion, the phonons' mean energy is 52 meV, and so the Huang–Rhys factor is 30. That makes the band 0.67 eV wide at half its height in the cold, and 0.77 eV at 300 K. The two states' parabolas cross 0.83 eV up, which is the classical barrier to capture without light. Any error in HSE06's gap passes into these energies. This capture is at the level (0/−1), 3.85 eV above the valence-band top and 2.01 eV below the conduction-band bottom. That isn't among the levels above, since the state at a charge of 0 misses being stable by 0.31 eV where it comes nearest. In that state, with one unpaired electron and 54% of the atoms' spin on one Ga, it has 5 O at 2.08 to 2.47 Å, where Ca had 6 O at 2.31 to 2.55 Å (of which 1 O is now 2.71 Å away). Stiff modes rule the phonons' mean energy, and far softer ones the atoms' motion, so that Huang–Rhys factor can't be trusted. The hole is taken from its band's edge, though by this method it first traps itself in this crystal, by 1.03 eV, which would lower the zero-phonon line by as much. In our tests in GaN, this method's emission peaks were 0.15 to 0.9 eV too low.", "O₂ is taken as no richer than at 1000 K and 1 bar, and all else is at 0 K. With the Fermi level less than 2.00 eV above the valence-band top its energy is below zero, so it would form until it had pushed the Fermi level back.", "Only the nearest neighbours are listed, so longer bonds may be left out. HSE06 often makes so wide a gap too narrow, by a few tenths of an eV or, in the widest, by over 2 eV, so levels may lie further from one edge or both than is given, and one just inside the true gap may be missed. The edges' error also passes into the formation energies of charged states, and of those with a shallow or localised carrier."], "on_the_method": {"known_error": "This sort of defect wasn't checked systematically, but donors' levels deeper than 0.1 eV were 0.4 eV from measured ones on average, and anion vacancies' 0.6 eV; formation energies were 0.5 eV off for Schottky and Frenkel pairs, nearly all in halides, and a like calculation of neutral oxygen vacancies was 0.8 eV off."}}, "run_times": {"this_property": ["Our DFT code, r²SCAN single point (28 atoms, 24 k-points): 9 s on 4 vCPUs (Intel Xeon 6975P-C).", "Our DFT code, HSE06 single point with band energies (28 atoms, 24 k-points, bands at 1 k-point): 1.7 min on 16 vCPUs (AMD EPYC).", "Our DFT code, r²SCAN single point with band energies (28 atoms, 48 k-points, bands at 4 k-points): 30 s on 4 vCPUs (AMD EPYC).", "Our DFT code, r²SCAN DFPT Γ-point phonons, permittivity and Born charges with their ground state (28 atoms, 24 k-points, further k-points of its own for the field's response): 82 s on 16 vCPUs (AMD EPYC).", "pydefect, finite-size charge corrections, 11 runs: 2 to 3 s each on 4 vCPUs (AMD EPYC), summing to 30 s.", "Its runs, timed or not, include those on the perfect crystal, and any on an element, but not those behind its hull of competing phases."]}}